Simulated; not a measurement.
{"formula": "CrTa6C3S6", "space_group": "C2/m", "property": "Bader charges", "method": {"name": "r²SCAN, with Bader's analysis of the density", "program": "our DFT code", "known_error": "In our tests on over 100 crystals, our DFT code's and VASP's mean charges of an element differed by 0.01 e in the median, and by about 0.3 e at most, in perchlorates, where our DFT code's match a calculation with all the electrons."}, "notes": ["Sites are numbered by element in the order of the structure's list, and are given only where an element's atoms differ by 0.05 e or more.", "A Bader charge is not an oxidation state: in a salt it's usually smaller, and in an alloy it also counts how the atoms share the space.", "Our own script averages the atoms' charges, and gives any maximum of the density on a bond between two like atoms of a non-metal or metalloid to those atoms.", "Electrons between the atoms, as in an electride, count as an atom's unless the density has a maximum there.", "The values leave out spin–orbit coupling.", "The remaining notes are on the crystal's structure and ground state.", "r²SCAN can give a metal moments that are too large, or that the real one lacks, and can choose the wrong order."], "structure": {"cell": {"a": 5.739, "b": 9.948, "c": 8.792, "beta": 102.55}, "sites": [["Cr", "2a", 0, 0, 0], ["Ta", "4i", 0.123, 0, 0.3719], ["Ta", "8j", 0.1228, 0.3338, 0.3669], ["C", "2d", 0, 0.5, 0.5], ["C", "4h", 0, 0.17, 0.5], ["S", "4i", 0.275, 0, 0.8251], ["S", "8j", 0.2258, 0.1667, 0.1771]], "relaxed_in": "r²SCAN", "starting_structure": "a calculated one from the Materials Project"}, "values": {"mean_charges_e": {"Cr": 1.32, "Ta": 1.86, "C": -2.04, "S": -1.06}, "charges_of_unlike_sites_e": {"Ta1": 1.82, "Ta2": 1.88}, "mean_basin_volumes_Å3": {"Cr": 10.2, "Ta": 11.6, "C": 11.8, "S": 21.6}}, "ground_state": {"method": "r²SCAN", "program": "our DFT code", "energy_above_hull_meV_per_atom": 7, "magnetic_order": "antiferromagnetic"}, "run_times": {"this_property": ["Our DFT code, r²SCAN single point with Bader charges (32 atoms, 240 k-points, spin-polarised): 5.2 min on 16 vCPUs (AMD EPYC)."]}}